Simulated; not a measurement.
{"formula": "Pb2TeO5", "space_group": "C2/c", "property": "lattice thermal conductivity", "of": {"temperature_K": 300}, "method": {"name": "the phonons' Boltzmann equation with three-phonon, four-phonon and isotope scattering, and wave-like tunnelling between branches, on forces from r²SCAN", "program": "The DFT code, phono3py 4.13 and FourPhonon 1.3, with our own scripts for the force constants", "known_error": "In our test of r²SCAN near 300 K on 7 crystals with such strongly damped phonons, it was typically a factor of 1.4 from the measured value, and mostly too low."}, "notes": ["The conductivity is a mean over directions, for the perfect lattice as it is at 0 K, whether or not that survives to this temperature.", "The force constants were fitted to the forces in 86 randomly displaced supercells, with Born charges found by perturbation theory with r²SCAN.", "The strongest bonds set the cubic forces' share, which says little of a loosely held atom.", "The carriers' medians are weighted by the heat that each mode carries, and that of the free path needn't be the product of the other two. These medians follow whichever modes still carry the heat, so more scattering can raise them.", "Branches are counted from the lowest at each wavevector.", "The phonons' mesh has 378 wavevectors, and a listed mode's share of the heat is that of all its equivalent wavevectors together. The modes nearest Γ also stand for the longer waves that the mesh misses, so their shares, and those of the lowest frequencies, depend on the mesh. The four-phonon rates are sampled at random, so the lifetime and share of a mode that is scattered mostly that way can be far off.", "Tunnelling between branches is in the conductivity, and is left out of the shares of the heat and of the medians.", "Wavevectors q are in the reciprocal axes of the conventional cell.", "The vibrations are calculated without spin–orbit coupling, which can shift them with such heavy atoms.", "The remaining notes are on the crystal's structure and ground state.", "The gap in r²SCAN is typically 20 to 30% too narrow, by our tests.", "With spin–orbit coupling a gap in r²SCAN is usually too narrow, so it needn't be nearer the real one than the gap without."], "caution": "Some of these results are doubtful; see the notes after them.", "structure": {"cell": {"a": 13.125, "b": 5.761, "c": 7.564, "beta": 123.87}, "sites": [["Pb", "8f", 0.1587, 0.4907, 0.0026], ["Te", "4a", 0, 0, 0], ["O", "4e", 0, 0.1247, 0.25], ["O", "8f", 0.0553, 0.2978, 0.6282], ["O", "8f", 0.165, 0.1102, 0.1304]], "relaxed_in": "r²SCAN", "starting_structure": "a measured one from the Crystallography Open Database"}, "values": {"conductivity_W_per_m_K": 1.4, "conductivity_by_axis_W_per_m_K": {"a": 1.3, "b": 1.2, "c": 1.9}, "principal_conductivities_W_per_m_K": [1.0, 1.2, 1.9], "isotopically_pure_conductivity_W_per_m_K": 1.4, "conductivity_in_100_nm_grains_W_per_m_K": 1.2, "conductivity_by_axis_within_one_100_nm_grain_W_per_m_K": {"a": 1.1, "b": 1.1, "c": 1.7}, "frequency_below_which_heat_is_carried_in_100_nm_grains_cm-1": {"50%": 73, "90%": 436}, "percent_of_heat_by_the_lowest_three_branches_in_100_nm_grains": 41, "lattice_thermal_diffusivity_mm2_per_s": 0.61, "isochoric_heat_capacity_MJ_per_m3_K": 2.27, "heat_carriers": {"median_free_path_nm": 3.0, "median_speed_km_per_s": 1.8, "median_lifetime_ps": 2.7, "percent_of_heat_capacity_that_carries_half_the_heat": 2.6}, "frequency_below_which_heat_is_carried_cm-1": {"50%": 50, "90%": 405}, "percent_of_heat_by_frequency_cm-1": {"0 to 100": 63, "100 to 200": 11, "200 to 300": 9, "300 to 400": 7, "400 to 500": 5, "500 to 600": 3, "over 600": 3}, "percent_of_heat_by_branch": {"1": 15, "2": 19, "3": 15, "4": 3, "5": 2, "6": 1, "7 to 48": 45}, "modes_that_carry_the_most_heat": [{"branch": 3, "at": "q = (1/3, 0, −1/7)", "equivalent_wavevectors": 2, "frequency_cm-1": 30, "speed_km_per_s": 3.4, "lifetime_ps": 25, "percent_of_heat": 5.3}, {"branch": 2, "at": "q = (0, 1/9, 1/7)", "equivalent_wavevectors": 4, "frequency_cm-1": 24, "speed_km_per_s": 2.3, "lifetime_ps": 26, "percent_of_heat": 3.7}, {"branch": 2, "at": "q = (0, 0, 1/7)", "equivalent_wavevectors": 2, "frequency_cm-1": 19, "speed_km_per_s": 2.3, "lifetime_ps": 35, "percent_of_heat": 3.0}, {"branch": 3, "at": "q = (0, 1/9, 0)", "equivalent_wavevectors": 2, "frequency_cm-1": 23, "speed_km_per_s": 3.4, "lifetime_ps": 17, "percent_of_heat": 2.5}, {"branch": 2, "at": "q = (1/3, 1/9, −1/7)", "equivalent_wavevectors": 4, "frequency_cm-1": 25, "speed_km_per_s": 2.1, "lifetime_ps": 16, "percent_of_heat": 2.1}, {"branch": 2, "at": "q = (1/3, 0, −1/7)", "equivalent_wavevectors": 2, "frequency_cm-1": 19, "speed_km_per_s": 2.1, "lifetime_ps": 26, "percent_of_heat": 2.1}, {"branch": 3, "at": "q = (0, 0, 1/7)", "equivalent_wavevectors": 2, "frequency_cm-1": 34, "speed_km_per_s": 3.8, "lifetime_ps": 7.5, "percent_of_heat": 1.8}, {"branch": 1, "at": "q = (0, 1/9, 1/7)", "equivalent_wavevectors": 4, "frequency_cm-1": 21, "speed_km_per_s": 2.2, "lifetime_ps": 14, "percent_of_heat": 1.8}], "heat_capacity_weighted_anharmonic_linewidth_percent_of_frequency": 5.2, "cubic_forces_at_classical_thermal_displacements_percent_of_harmonic": 15, "four_phonon_percent_of_heat_carrying_phonons_scattering": 17, "tunnelling_percent_of_conductivity": 26}, "ground_state": {"method": "r²SCAN", "program": "dft", "energy_above_hull_meV_per_atom": 0, "magnetic_order": "none"}, "notes_on_the_results": {"notes": ["The direction of the lowest principal value lies 3° from the normal to b and c.", "The conductivity would be 18% higher without four-phonon scattering, and unchanged in the relaxation-time approximation.", "Our own correction for the longest sound waves, which phono3py's mesh samples poorly, gives 10% of the conductivity.", "The grains' walls are taken to scatter every phonon. The conductivity in grains includes 0.37 W/(m K) of tunnelling, which was calculated again with the walls' scattering added to the modes' widths. The values by axis within one grain include tunnelling.", "Tunnelling isn't calculated again for the mean values without four-phonon scattering and with one isotope of each element, but is held at 0.36 W/(m K).", "By the fitted force constants, the lowest optical mode at Γ is 42 cm⁻¹, with 93% of its kinetic energy on Pb; and the lowest mode of the waves that double the cell, at the zone-boundary point q = (1, 0, 0), is 37 cm⁻¹, with 91% of its kinetic energy on Pb. Under 40 cm⁻¹ the fit can be off by tens of cm⁻¹, and can hide a weak instability. A mode can be low because its atoms are heavy, so these shares needn't show which atom is held most loosely.", "At 300 K its phonons are strongly damped. Heat then also shifts their frequencies, which is left out, and can change the value by a third or more.", "A separate calculation of its harmonic spectrum, by frozen waves, found no imaginary mode at its own wavevectors."]}, "run_times": {"this_property": ["Drawing of randomly displaced supercells: 2 s on 4 vCPUs (Intel Xeon).", "r²SCAN single point, 90 runs: from 10 s (48 atoms, 6 k-points) to 1.9 min (64 atoms, 6 k-points) on 4 vCPUs, summing to 48 min.", "r²SCAN DFPT permittivity and Born charges with their ground state (16 atoms, 72 k-points, further k-points of its own for the field's response): 18 s on 16 vCPUs (AMD EPYC).", "phono3py and FourPhonon, phonon Boltzmann transport with three-phonon scattering and randomly sampled four-phonon processes, after a fit of force constants to given forces (16 atoms, 378 three-phonon q-points): 5.9 min on 16 vCPUs (AMD EPYC).", "Together these used 4.8 vCPU-hours."]}}